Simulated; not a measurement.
{"formula": "Co2IrAl4", "space_group": "R-3m", "property": "Bader charges", "method": {"name": "r²SCAN, with Bader's analysis of the density", "program": "our DFT code", "known_error": "In our tests on over 100 crystals, our DFT code's and VASP's mean charges of an element differed by 0.01 e in the median, and by about 0.3 e at most, in perchlorates, where our DFT code's match a calculation with all the electrons."}, "notes": ["Sites are numbered by element in the order of the structure's list, and are given only where an element's atoms differ by 0.05 e or more.", "A Bader charge is not an oxidation state: in a salt it's usually smaller, and in an alloy it also counts how the atoms share the space.", "Our own script averages the atoms' charges, and gives any maximum of the density on a bond between two like atoms of a non-metal or metalloid to those atoms.", "Electrons between the atoms, as in an electride, count as an atom's unless the density has a maximum there.", "The values leave out spin–orbit coupling.", "The remaining notes are on the crystal's structure and ground state.", "r²SCAN puts the magnetic metals Cr, Fe and Co too low in energy beside many of their compounds, so one that has been made can seem unstable, most of all where that element is among its competing phases."], "caution": "The crystal's structure or ground state is in some doubt; see the notes after the results.", "structure": {"cell": {"a": 4.085, "c": 19.48}, "sites": [["Co", "6c", 0, 0, 0.2537], ["Ir", "3a", 0, 0, 0], ["Al", "6c", 0, 0, 0.1307], ["Al", "6c", 0, 0, 0.3836]], "relaxed_in": "r²SCAN", "starting_structure": "a calculated one from the Alexandria database"}, "values": {"mean_charges_e": {"Co": -2.17, "Ir": -3.35, "Al": 1.92}, "charges_of_unlike_sites_e": {"Al1": 1.81, "Al2": 2.04}, "mean_basin_volumes_Å3": {"Co": 21.1, "Ir": 26.1, "Al": 6.4}}, "ground_state": {"method": "r²SCAN", "program": "our DFT code", "energy_above_hull_meV_per_atom": 136, "magnetic_order": "antiferromagnetic", "kind_of_order_is_decided_in_this_method": false}, "notes_on_the_results": {"notes": ["The remaining notes are on the crystal's structure and ground state.", "The magnetic order is undecided, since the lowest states are too close to rank with confidence. DFT often gives a metal weak moments that the real one lacks, so this one's may not be real."]}, "run_times": {"this_property": ["Our DFT code, r²SCAN single point with Bader charges (14 atoms, 432 k-points, spin-polarised): 36 s on 16 vCPUs (Intel Xeon)."]}}